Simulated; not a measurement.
{"formula": "La2Pd4InGa", "space_group": "P-3m1", "property": "plasma frequency and Fermi velocity", "method": {"name": "r²SCAN", "program": "The DFT code and BoltzTraP2 26.3.1", "known_error": "In our tests on 28 metals, its plasma frequencies missed the measured ones by 13% in the median and were mostly too high, most of all in the magnets Fe and FeSn, at 1.7 and 2.6 times the measured."}, "notes": ["BoltzTraP2 interpolated the bands from 165 irreducible k-points. The sums over the Fermi surface are at 300 K, without spin–orbit coupling. The plasma frequency is Drude's, unscreened. All electrons are taken to have one mean free path λ, which isn't calculated. Correlations that make electrons heavier are left out."], "values": {"plasma_frequency_eV": 4.54, "rms_fermi_velocity_1e5_m_per_s": 5.98, "resistivity_times_mean_free_path_1e-16_ohm_m2": 15.3, "lowest_plasma_frequency_eV": 2.89, "highest_plasma_frequency_eV": 5.17, "resistivity_times_mean_free_path_along_best_axis_1e-16_ohm_m2": 12.1, "resistivity_times_mean_free_path_along_worst_axis_1e-16_ohm_m2": 32.1}, "structure": {"cell": {"a": 4.558, "c": 9.497}, "sites": [["La", "2d", "1/3", "2/3", 0.2548], ["Pd", "2d", "1/3", "2/3", 0.568], ["Pd", "2d", "1/3", "2/3", 0.9226], ["In", "1a", 0, 0, 0], ["Ga", "1b", 0, 0, 0.5]], "relaxed_in": "r²SCAN", "starting_structure": "a calculated one from the Open Quantum Materials Database"}, "ground_state": {"method": "r²SCAN", "program": "dft", "energy_above_hull_meV_per_atom": 29, "magnetic_order": "none"}, "notes_on_the_results": {"notes": ["The plasma frequency is 5.17 eV in the ab plane and 2.89 along c, with a root mean square of 4.54. On their own k-mesh, these sums have 0.47 states per eV and atom at the Fermi level.", "The resistivity times λ is 12.1 × 10⁻¹⁶ Ω m² in the ab plane and 32.1 along c, with a harmonic mean of 15.3."]}, "run_times": {"this_property": ["r²SCAN single point with band energies (8 atoms, 375 k-points, bands at 58 k-points): 15 s on 4 vCPUs (AMD EPYC).", "r²SCAN single point with band energies, 2 runs (8 atoms, 375 k-points): 10 s (bands at 165 k-points) and 15 s (bands at 320 k-points) on 16 vCPUs (AMD EPYC).", "BoltzTraP2, band interpolation and Boltzmann transport, 2 runs (8 atoms, 6 bands): 6 s (58 irreducible k-points) and 6 s (165 irreducible k-points) on 4 vCPUs (AMD EPYC).", "Together these used 8.5 vCPU-minutes."]}}